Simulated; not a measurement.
{"formula": "BaWO4", "space_group": "I4_1/a", "property": "relaxed structure and ground state", "method": {"name": "HSEsol", "program": "dft", "in_general": "The crystal is relaxed with density functional theory in a plane-wave PAW code, using HSEsol, a hybrid of PBEsol with a quarter of exact exchange at short range, with spin. DFT starts from a learned potential's guess (PET-MAD or PET-OMat) where that lies near the starting structure, and from the starting structure too where the guess goes far. A few collinear magnetic orders are tried wherever a moment survives, and the relaxation keeps the starting symmetry unless such an order lowers it. All this is at 0 K, for perfectly ordered crystals, without zero-point energy, spin–orbit coupling, a Hubbard U or long-range dispersion forces. Here r²SCAN relaxes each crystal first and searches its magnetic orders. HSEsol then relaxes it again on a coarser k-mesh, and its energy is corrected to the usual mesh by the change that r²SCAN shows between the two. In HSE06, where we tested it, that leaves an error of about 2 meV per atom in an insulator, and up to 20 in a metal. Where both functionals give a crystal no moments and a gap of over 0.15 eV, and r²SCAN shows that the coarser mesh displaces its structure, that is corrected in the same way.", "caveats": ["HSEsol keeps HSE06's screening length, which HSE06's authors chose partly by its agreement with 13 solids' measured band gaps, and this crystal may have been among them."]}, "structure": {"origin_choice": 2, "cell": {"a": 5.598, "c": 12.492}, "sites": [["Ba", "4a", 0, 0.25, 0.125], ["W", "4b", 0, 0.25, 0.625], ["O", "16f", 0.1275, 0.0207, 0.7041]], "relaxed_in": "HSEsol", "starting_structure": "a calculated one from the Materials Project", "before_relaxation": {"space_group": "I4_1/a", "origin_choice": 2, "cell": {"a": 5.667, "c": 12.739}, "sites": [["Ba", "4a", 0, 0.25, 0.125], ["W", "4b", 0, 0.25, 0.625], ["O", "16f", 0.1255, 0.0193, 0.7036]]}}, "values": {"volume_Å3_per_atom": 16.31, "density_g_per_cm3": 6.54, "formation_energy_eV_per_atom": -2.72, "band_gap_eV": 6.38, "least_direct_gap_eV": 6.45, "magnetic_order": "none"}, "notes_on_the_results": {"notes": ["Relaxed BaWO₄: space group I4_1/a, 12 atoms in the primitive cell, 16.31 Å³ per atom, 6.54 g/cm³", "Neighbours: Ba has 8 O (4 at 2.71 and 4 at 2.76 Å) [BaO₈ triangular dodecahedron]. W has 4 O at 1.77 Å [WO₄ tetrahedron]. O has 1 W at 1.77 Å and 2 Ba at 2.71 and 2.76 Å. The shortest Ba–W distance is 3.96 Å.", "Formation energy: −2.720 eV per atom, from bcc Ba (space group Im-3m), bcc W (space group Im-3m) and O₂ molecules.", "Magnetism: no moments.", "r²SCAN had relaxed the crystal to 16.84 Å³ per atom.", "Band gap (HSEsol): 6.38 eV, indirect, from Γ to the zone-boundary point k = (0, 0, 1). The least direct gap is 6.45 eV, at Γ. On this structure r²SCAN's gap is 5.35 eV, and its least direct gap is 5.41 eV. Here k is in the reciprocal axes of the conventional cell."]}, "run_times": {"this_calculation": ["r²SCAN single point, 2 runs (12 atoms): 15 s (4×4×4 k-mesh, spin-polarised) and 16 s (200 k-points) on 16 vCPUs (Intel Xeon).", "r²SCAN single point, 2 runs (12 atoms): 8 s (16 k-points) and 17 s (200 k-points) on 4 vCPUs (Intel Xeon).", "r²SCAN relaxation (12 atoms, 4×4×4 k-mesh, 4 steps): 15 s on 4 vCPUs (Intel Xeon 6975P-C).", "HSEsol relaxation (12 atoms, 16 k-points, 6 steps): 3.0 min on 16 vCPUs (Intel Xeon).", "r²SCAN single point with band energies, 2 runs (12 atoms, 4×4×4 k-mesh): 4 s (bands at 6 k-points) and 23 s (bands at 44 k-points) on 4 vCPUs.", "HSEsol single point with band energies (12 atoms, 32 k-points, bands at 3 k-points): 27 s on 16 vCPUs (Intel Xeon).", "Together these used 68 vCPU-minutes."]}}